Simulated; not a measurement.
{"formula": "Ce2Ni5Zn2", "space_group": "R-3m", "property": "optical response and colour of a metal", "method": {"name": "r²SCAN", "program": "dft", "known_error": "In our tests on 21 metals, its reflectance near 633 nm missed the measured one by 4 percentage points in the median, but by 19 to 28 in copper, TiN and AuAl₂, and in an earlier test by 38 in VN."}, "notes": ["The spectrum is that of independent particles, without local fields or spin–orbit coupling. The free electrons' damping isn't calculated, but taken as 0.1 eV. The transitions between bands are smeared by 0.1 eV, and their lifetimes, which would smooth peaks and dips, are left out.", "A reflectance is a flat surface's at normal incidence, and the colour is that of its mirror reflection in daylight. They and ε are means over polarisations. The film is free-standing and has that mean ε, and the sunlight is AM1.5G. The sphere is far smaller than the wavelength, and a value for a range is a mean over photon energy.", "The lowest plasmon is taken as the first energy at which ε₁ rises through zero with an ε₂ under 2, or under 5 if that zero is sharp. The strongest peak of energy loss can lie far higher. Over 8 eV ε₁ often grazes zero, so the plasmon can be many eV wide, and another zero could have counted. Its energy hasn't been tested against measurement.", "The remaining notes are on the crystal's structure and ground state.", "r²SCAN leaves the 4f electron of trivalent Ce at the Fermi level, which can make an insulator a metal. A partly filled 4f shell has several states in r²SCAN, and a calculation can end in one that is up to 0.1 eV per atom above the lowest.", "r²SCAN can give a metal moments that are too large, or that the real one lacks, and can choose the wrong order."], "caution": "Some of these results are doubtful; see the notes after them.", "values": {"unscreened_plasma_energy_of_free_electrons_eV": 2.14, "least_unscreened_plasma_energy_over_polarisations_eV": 1.97, "polarisation_of_plasmon_and_onset": "across c", "lowest_plasmon_eV": 13.4, "interband_onset_eV": null, "reflectance_percent": {"450 nm": 57, "550 nm": 60, "633 nm": 63, "650 nm": 63}, "permittivity_at_633_nm": {"ε1": -6.7, "ε2": 26}, "interband_ε2": {"0.5 eV": 94, "0.75 eV": 59, "1 eV": 55, "1.25 eV": 46, "1.5 eV": 35, "2 eV": 25, "3 eV": 15, "5 eV": 7.0}, "plasmonic_quality_−ε1/ε2_at_633_nm": 0.26, "colour_CIELAB": {"L*": 82, "a*": 1, "b*": 3, "C*": 3}, "sunlight_absorbed_by_an_opaque_piece_percent": 36, "daylight_through_a_10_nm_film_percent": 19, "width_of_hyperbolic_range_eV": 0.0, "absorption_of_a_small_sphere_in_water_um2_per_um3": {"400 to 700 nm": 14, "700 to 1350 nm": 3.7}, "mean_interband_ε2_from_800_to_2500_nm": 54}, "structure": {"cell": {"a": 5.01, "c": 36.908}, "sites": [["Ce", "6c", 0, 0, 0.3548], ["Ce", "6c", 0, 0, 0.4432], ["Ni", "6c", 0, 0, 0.1106], ["Ni", "6c", 0, 0, 0.2231], ["Ni", "18h", 0.1658, 0.8342, 0.723], ["Zn", "3a", 0, 0, 0], ["Zn", "9d", 0.5, 0, 0.5]], "relaxed_in": "r²SCAN", "starting_structure": "a measured one from the Crystallography Open Database"}, "ground_state": {"method": "r²SCAN", "program": "dft", "energy_above_hull_meV_per_atom": 42, "magnetic_order": "ferromagnetic", "kind_of_order_is_decided_in_this_method": false}, "notes_on_the_results": {"notes": ["The free electrons' plasma energy is 2.14 eV (2.2 across c and 2.0 along c). The plasmon is given for light polarised across c, where the crystal conducts best. That polarisation's ε₁ first rises through zero at 0.44 eV, but with an ε₂ of 98 that is too damped to count as a plasmon. The lowest zero that is sharp, or has little loss, is the plasmon at 13.40 eV.", "For light polarised across c, the ε₂ of the transitions between bands is already over 1 at 0.3 eV, the lowest energy that is looked at, so no onset is given. A clear window, in which it stays under 1 just above the plasmon, is looked for only where the plasmon lies under 5 eV.", "The absorption of a small sphere of it in water has no strong, clear peak between 0.5 and 5 eV, but rises to 76 μm² per μm³ by 5 eV. The sphere's plasmon needs ε₁ near −3.5 and a small ε₂.", "From 0.42 eV to 1.13 eV, ε₁ is negative for one polarisation and positive for another. But to count as hyperbolic it has to be larger in size than ε₂ in both, and no such range is 0.05 eV wide. Within that stretch it comes nearest at 0.83 eV, where ε is 14 + 61i across c and −13 + 52i along c.", "These are the figures of the magnetic order that is given, and can change much with that order. The plasma energy and colour can be far off if the moments are false. Correlation, which makes the electrons of a narrow f band heavier, is left out, so the real plasma energies are probably lower. Its magnetic order, with its orbitals, has less symmetry than the structure, and so adds to any difference between polarisations. Domains, or warmth, would average that part out. r²SCAN misplaces the f levels of Ce, so the transitions from or to them are unreliable.", "The remaining notes are on the crystal's structure and ground state.", "The magnetic order is undecided, since the lowest states are too close to rank with confidence."]}, "run_times": {"this_property": ["r²SCAN single point with independent-particle optics (18 atoms, 336 k-points, 180 empty bands, k·p interpolation between the k-points, spin-polarised): 7.4 h on 16 vCPUs (AMD EPYC)."]}}